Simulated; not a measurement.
{"formula": "CaSi7N10", "space_group": "Pc", "property": "effective masses", "method": {"name": "r²SCAN without spin–orbit coupling or phonons, as the bare bands' conductivity masses, averaged over each edge's carriers at 300 K", "program": "The DFT code and BoltzTraP2 26.3.1", "known_error": "We have no test on bands as narrow as its holes', whose masses depend strongly on the functional, and whose real carriers often hop as small polarons, while in our tests the electrons' masses of 12 semiconductors were 8% off HSE06's."}, "notes": ["A carrier's mass is the harmonic mean over directions.", "The distance to the next band is the least at one k-point, among the states within 0.1 eV of the edge.", "Coordinates of k are in the reciprocal axes of the conventional cell.", "The remaining notes are on the crystal's structure and ground state.", "The gap in r²SCAN is typically 20 to 30% too narrow, by our tests."], "values": {"electron_mass_mₑ": 0.58, "electron_masses_by_direction_mₑ": {"along b": 0.52, "at 7° from a": 0.58, "at 7° from the normal to the ab plane": 0.67}, "electron_density_of_states_mass_mₑ": 0.57, "effective_density_of_conduction_states_at_300_K_per_cm3": 1.1e+19, "conduction_bottom_at": "Γ", "distance_to_the_next_conduction_band_eV": 0.54, "hole_mass_mₑ": 3.5, "hole_masses_by_direction_mₑ": {"along b": 2.5, "normal to the bc plane": 3.4, "along c": 6.0}, "hole_density_of_states_mass_mₑ": 5.5, "effective_density_of_valence_states_at_300_K_per_cm3": 3.3e+20, "valence_top_at": "zone-boundary point k = (0.5, 0, 0)", "distance_to_the_next_valence_band_eV": 0.0}, "structure": {"cell": {"a": 6.811, "b": 6.754, "c": 9.602, "beta": 105.55}, "sites": [["Ca", "2a", -0.0026, 0.0087, -0.0032], ["Si", "2a", 0.0594, 0.3735, 0.3113], ["Si", "2a", 0.246, 0.369, 0.63], ["Si", "2a", 0.3701, 0.0238, 0.2949], ["Si", "2a", 0.4254, 0.371, 0.9337], ["Si", "2a", 0.5564, 0.0251, 0.6047], ["Si", "2a", 0.6133, 0.3791, 0.238], ["Si", "2a", 0.7995, 0.3963, 0.5471], ["N", "2a", 0.0244, 0.3765, 0.4896], ["N", "2a", 0.1563, 0.1502, 0.288], ["N", "2a", 0.2079, 0.4214, 0.7975], ["N", "2a", 0.3408, 0.1339, 0.6449], ["N", "2a", 0.413, 0.4613, 0.098], ["N", "2a", 0.4565, 0.1182, 0.95], ["N", "2a", 0.5868, 0.1298, 0.2555], ["N", "2a", 0.6231, 0.4979, 0.397], ["N", "2a", 0.7522, 0.1641, 0.5928], ["N", "2a", 0.8312, 0.4229, 0.1831]], "relaxed_in": "r²SCAN", "starting_structure": "a calculated one from the Materials Project"}, "ground_state": {"method": "r²SCAN", "program": "dft", "energy_above_hull_meV_per_atom": 54, "magnetic_order": "none"}, "run_times": {"this_property": ["r²SCAN single point with band energies, 6 runs (36 atoms, 24 k-points): from 22 s (bands at 42 k-points) to 1.9 min (bands at 255 k-points) on 16 vCPUs (AMD EPYC), summing to 7.1 min.", "BoltzTraP2, band interpolation and Boltzmann transport (36 atoms, 6 bands, 601 irreducible k-points): 15 s on 4 vCPUs (Intel Xeon).", "Together these used 1.9 vCPU-hours."]}}